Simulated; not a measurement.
{"formula": "Ba2LaSbO6", "space_group": "R-3", "property": "point defect", "of": {"defect": "K on Ba's site"}, "method": {"name": "r²SCAN supercell at one k-point, searched from several starting structures in PBEsol, relaxed in VASP, given its energies by single points in our DFT code, corrected for its size, and set against HSE06's band edges", "program": "VASP 6.6.1 for the supercells' structures, with our DFT code for their energies, our DFT code for the band edges and the permittivity, and pydefect 0.10.1 for the correction", "known_error": "Twenty-four acceptors' levels were 0.26 eV from measured ones on average, and mostly too deep, and localised holes were up to 0.8 eV too deep; formation energies were 0.5 eV off for Schottky and Frenkel pairs, nearly all in halides, and a like calculation of neutral oxygen vacancies was 0.8 eV off. All those tests but the oxygen vacancies' had VASP's energies for the supercells, and not our DFT code's. The cells weren't relaxed again in our DFT code, which would usually change the energies only slightly. A capture's relaxation and emission peak are more sensitive to that."}, "notes": ["Charges from +1 to −1 were calculated, in a supercell of 60 atoms whose images lie 10.5 Å apart. There, at one mean-value k-point, away from Γ, VASP relaxed ten defect structures with PBEsol, and then, with r²SCAN, the best at each charge that the defect held. A relaxation stops, often at its first step in the second functional, once it is predicted to gain under 4 meV more in the first or 8 meV in the second, and that gain is counted. One that runs out of steps may have up to 50 meV left. The size correction (after Kumagai and Oba) uses a static permittivity of 20 to 27 by axis.", "The remaining notes are on the crystal's structure and ground state.", "The gap in r²SCAN is typically 20 to 30% too narrow, by our tests."], "caution": "Some of these results are doubtful; see the notes after them.", "structure": {"cell": {"a": 6.14, "c": 14.852}, "sites": [["Ba", "6c", 0, 0, 0.2517], ["La", "3a", 0, 0, 0], ["Sb", "3b", 0, 0, 0.5], ["O", "18f", 0.031, 0.4669, 0.2441]], "relaxed_in": "r²SCAN", "starting_structure": "a calculated one from the Materials Project"}, "values": {"host_band_gap_eV": 5.85, "stable_charges": null, "transition_levels": [{"charges": "+1/0", "above_valence_band_eV": null, "below_conduction_band_eV": null}, {"charges": "0/-1", "above_valence_band_eV": null, "below_conduction_band_eV": null}], "formation_energy_with_fermi_level_at_valence_band_top_eV": {"+1": null, "0": 1.21, "-1": 2.1}, "formation_energy_with_fermi_level_in_mid_gap_eV": -0.83, "growth_for_these_energies": {"favours_the_defect": "most", "chemical_potentials_from_elements_at_0_K_eV": {"K": -1.72, "Ba": -5.05}, "in_equilibrium_with": ["O₂ gas at 1000 K and 1 bar", "solid La₃SbO₇ from the Materials Project", "solid K₃SbO₄ (structure by analogy)"]}, "unpaired_electrons": {"+1": null, "0": 1, "-1": 0}, "capture_of_a_carrier": {"charge_before": 0, "captures": "electron", "zero_phonon_line_eV": 4.97, "relaxation_energy_eV": 1.32, "mean_phonon_energy_meV": 52, "huang_rhys_factor": 25.4, "classical_barrier_to_nonradiative_capture_eV": 2.52, "emission_peak_if_radiative_eV": 3.65, "emission_width_at_300_K_eV": 0.71}}, "ground_state": {"method": "r²SCAN", "program": "our DFT code", "energy_above_hull_meV_per_atom": 0, "magnetic_order": "none"}, "notes_on_the_results": {"notes": ["Aligned by the mean electrostatic potential, HSE06's valence-band top lies 0.77 eV below r²SCAN's, and its conduction-band bottom 0.24 eV above r²SCAN's, whose gap is 4.85 eV with the supercell's settings. These values leave out spin–orbit coupling, which hardly changes the ground state's gap. Unless it is said below, a deep level stays put while those edges move, so its depth changes by that edge's shift.", "The formation energies and levels are from single points in our DFT code with r²SCAN, at the same k-point, on the structures that VASP relaxed: the perfect cell's and the defect's at charges of +1 and −1, and also as the trapped hole distorts it. The elements' energies are our DFT code's too, as the chemical potentials are. The structures, the spins, the orbitals that decide which states count and the relaxation that follows a capture are VASP's. So are r²SCAN's own gap and band edges above, and the energy by which the perfect crystal traps a carrier, which therefore compares only roughly with the energies here.", "The level (+1/0) isn't settled, since if the localised hole comes out too deep, it comes out too near the valence band. At the level (0/−1) the hole is localised on a pair of O that were 2.81 Å apart. Its energy is taken from the orbital that it empties, in the distorted cell with that orbital filled, since r²SCAN would spread it out, and moves with the valence-band top from r²SCAN to HSE06.", "At a charge of −1, it has 12 O at 2.90 to 3.38 Å, where Ba had 12 O at 2.78 to 3.37 Å. At a charge of +1, it has 12 O at 2.71 to 3.54 Å, where Ba had 12 O at 2.78 to 3.37 Å, and lies 0.3 Å off the site, and one O atom has moved 0.9 Å towards the defect's site, and two O have formed a bond of 1.52 Å. At a charge of 0 the defect has the localised hole. It is shared by two O, which close from 2.81 to 2.39 Å and hold 46% and 40% of its orbital.", "At a charge of 0 the defect can capture an electron from the conduction-band bottom, which frees 4.97 eV. The atoms then move, by 3.9 amu^½ Å in mass-weighted distance, and give 1.32 eV to phonons, so the emission peaks at 3.65 eV. Of that relaxation, 0.38 eV is the correction for the cell's size, mostly for the ions' polarisation beyond it. The motion and its forces are only those within the cell. By the forces that set off that motion, the phonons' mean energy is 52 meV, and so the Huang–Rhys factor is 25. That makes the band 0.62 eV wide at half its height in the cold, and 0.71 eV at 300 K. The two states' parabolas cross 2.5 eV up, which is the classical barrier to capture without light. Any error in HSE06's gap passes into these energies. Stiff modes rule the phonons' mean energy, so the Huang–Rhys factor is a lower bound. The electron is taken from its band's edge, though by this method it first traps itself in this crystal, by 0.93 eV, which would lower the zero-phonon line by as much. In our tests in GaN, this method's emission peaks were 0.15 to 0.9 eV too low.", "Much of the conduction-band bottom lies on La, whose 4f levels r²SCAN misplaces, so the defect's levels are less sure than usual.", "By this method a hole also traps itself in the perfect crystal, by 0.60 eV, so no more than the rest of its depth binds it to the defect.", "O₂ is taken as no richer than at 1000 K and 1 bar, and all else is at 0 K. With the Fermi level less than 3.76 eV below the conduction-band bottom its energy is below zero, so it would form until it had pushed the Fermi level back.", "The charge 0 is stable by only 0.21 eV, which is within this method's error, so it may not be stable at all. This K has no valence electron left to give once the defect's charge is −1, so at +1 the further holes are on the host's atoms. Only the nearest neighbours are listed, so longer bonds may be left out. HSE06 often makes so wide a gap too narrow, by a few tenths of an eV or, in the widest, by over 2 eV, so levels may lie further from one edge or both than is given, and one just inside the true gap may be missed. The edges' error also passes into the formation energies of charged states, and of those with a shallow or localised carrier.", "With two or more holes, this defect may have a lower structure than the search found, since two O atoms can then bond, and not every pair was tried. So the values that this is likeliest to change aren't given, and the others are for the structures that were found."]}, "run_times": {"this_property": ["Our DFT code, r²SCAN single point, 5 runs: from 7 s (10 atoms, 4×4×4 k-mesh) to 40 s (60 atoms, 1 k-point) on 4 vCPUs, summing to 2.1 min.", "Our DFT code, HSE06 single point with band energies (10 atoms, 3×3×3 k-mesh, bands at 1 k-point): 16 s on 16 vCPUs (AMD EPYC).", "Our DFT code, r²SCAN single point with band energies, 2 runs (10 atoms, 5×5×5 k-mesh): 8 s (bands at 16 k-points) and 10 s (bands at 4 k-points) on 4 vCPUs.", "Our DFT code, r²SCAN DFPT Γ-point phonons, permittivity and Born charges with their ground state (10 atoms, 4×4×4 k-mesh, further k-points of its own for the field's response): 22 s on 16 vCPUs (AMD EPYC).", "pydefect, finite-size charge corrections, 19 runs: 2 to 3 s each on 4 vCPUs, summing to 44 s.", "Its runs, timed or not, include those on the perfect crystal, and any on an element, but not those behind its hull of competing phases."]}}